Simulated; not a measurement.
{"formula": "Cr3W(PO4)6", "space_group": "P1", "property": "relaxed structure and formation energy", "method": {"name": "r²SCAN+U (U = 1 eV on Cr and 3 eV on W)", "program": "dft", "known_error": "On oxides and halides with a U in our tests, it missed measured formation enthalpies by 0.03 eV per atom and volumes by 1% on average. Its competing phases and elements may have used one too. Put on one zero, their energies agreed within 0.13 meV per atom in nine of ten, but about one magnetic run in fifty ended in another state."}, "notes": ["The values with spin–orbit coupling rest on a further run, with no atom moved and the spins started along c. All the others leave it out.", "The hull is built from a list of measured and predicted phases of these elements, in the same method. Most of those were relaxed by a learned potential and then loosely by DFT, which in a few left the potential's cell as it was.", "The energies of the metals with a U, and of O₂, F₂ and Cl₂, each have a shift that is fitted to measured formation enthalpies.", "A label such as Cr1 counts that element's sites, in the structure's order.", "The formation energy is relative to Cr's fitted energy, W's fitted energy, black P (measured enthalpies usually start from red P or else from white P, which lies higher) and O₂'s fitted energy.", "The formation energy isn't corrected for spin–orbit coupling.", "r²SCAN+U can choose the wrong magnetic order, or give one to a crystal that really has none.", "With a U, an order of the d orbitals can distort a crystal far more than it really does."], "caution": "Some of these results are doubtful; see the notes after them.", "structure": {"cell": {"a": 8.269, "b": 8.277, "c": 8.659, "alpha": 61.6, "beta": 61.64, "gamma": 60.09}, "sites": [["Cr", "1a", 0, 0, 0], ["Cr", "1a", 0.2056, 0.2193, 0.3548], ["Cr", "1a", 0.4999, 0.5048, 0.4848], ["W", "1a", 0.7135, 0.7189, 0.8424], ["P", "1a", 0.1119, 0.3837, 0.6667], ["P", "1a", 0.3144, 0.893, 0.179], ["P", "1a", 0.3807, 0.8331, 0.6654], ["P", "1a", 0.6054, 0.3181, 0.1803], ["P", "1a", 0.8281, 0.1168, 0.6691], ["P", "1a", 0.8847, 0.6114, 0.1838], ["O", "1a", 0.0205, 0.0924, 0.5092], ["O", "1a", 0.0418, 0.4052, 0.2091], ["O", "1a", 0.056, 0.2308, 0.8496], ["O", "1a", 0.0775, 0.3806, 0.5115], ["O", "1a", 0.1146, 0.964, 0.1559], ["O", "1a", 0.2333, 0.8511, 0.8501], ["O", "1a", 0.3142, 0.3746, 0.6301], ["O", "1a", 0.3354, 0.0497, 0.2034], ["O", "1a", 0.3375, 0.6965, 0.33], ["O", "1a", 0.367, 0.0261, 0.5093], ["O", "1a", 0.3748, 0.6766, 0.624], ["O", "1a", 0.3953, 0.3423, 0.2209], ["O", "1a", 0.4768, 0.8579, 0.9933], ["O", "1a", 0.5872, 0.7612, 0.687], ["O", "1a", 0.6301, 0.354, 0.3255], ["O", "1a", 0.6528, 0.4851, 0.9947], ["O", "1a", 0.6672, 0.314, 0.6353], ["O", "1a", 0.6934, 0.6276, 0.3406], ["O", "1a", 0.7511, 0.1221, 0.1586], ["O", "1a", 0.7597, 0.9565, 0.6951], ["O", "1a", 0.844, 0.6608, 0.0038], ["O", "1a", 0.857, 0.0598, 0.851], ["O", "1a", 0.9566, 0.586, 0.6981], ["O", "1a", 0.9607, 0.7611, 0.1493]], "relaxed_in": "r²SCAN+U (U = 1 eV on Cr and 3 eV on W)", "before_relaxation": {"source": "a calculated one from the Materials Project", "space_group": "R3", "cell": {"a": 8.607, "c": 21.874}, "sites": [["Cr", "3a", 0, 0, 0], ["Cr", "3a", 0, 0, 0.2144], ["Cr", "3a", 0, 0, 0.4993], ["W", "3a", 0, 0, 0.7159], ["P", "9b", 0.0007, 0.2885, 0.605], ["P", "9b", 0.0082, 0.7245, 0.1076], ["O", "9b", 0.0281, 0.2002, 0.5489], ["O", "9b", 0.0285, 0.8285, 0.049], ["O", "9b", 0.0277, 0.8314, 0.7654], ["O", "9b", 0.031, 0.195, 0.268], ["O", "9b", 0.1639, 0.4723, 0.3301], ["O", "9b", 0.1646, 0.7002, 0.8316], ["O", "9b", 0.1665, 0.4738, 0.6127], ["O", "9b", 0.1671, 0.6944, 0.1134]]}}, "values": {"formation_energy_eV_per_atom": -2.283, "energy_above_hull_meV_per_atom": 28, "band_gap_eV": 0.49, "gap_is_direct": true, "least_direct_gap_eV": 0.49, "density_g_per_cm3": 3.52, "volume_Å3_per_atom": 12.63, "magnetic_order": "ferromagnetic", "kind_of_order_is_decided_in_this_method": true, "net_moment_μB_per_formula_unit": 6.0, "band_gap_with_spin_orbit_eV": 0.49, "dimensions_of_bonding": 3, "is_polar": true, "nearest_neighbours_Å": {"P–O": 1.5, "Cr–O": 1.83, "W–O": 1.88}, "neighbours": {"Cr1, Cr2 and Cr3": "6 O at 1.83 to 1.94 Å [CrO₆ octahedron, angles 86 to 96°]", "W": "6 O (3 at 1.88, 2 at 1.90 and 1 at 1.91 Å) [WO₆ octahedron]", "P1, P2, P3, P4, P5 and P6": "4 O at 1.50 to 1.58 Å", "O1, O2, O3, O4, O5, O6, O7, O8, O9, O10, O11, O12, O15, O17, O18, O19, O22 and O24": "1 P at 1.50 to 1.54 Å and 1 Cr at 1.83 to 1.94 Å (P–O–Cr 136 to 155°)", "O13, O14, O16, O20, O21 and O23": "1 P at 1.57 to 1.58 Å and 1 W at 1.88 to 1.91 Å (P–O–W 144 to 161°)"}, "lowest_mixture_of_other_formulas": [{"formula": "Cr2P4O13", "space_group": "P2_1/c", "share_of_atoms": 0.559, "formation_energy_eV_per_atom": -2.445, "structure_is_from": "the Materials Project"}, {"formula": "W2O3(PO4)2", "space_group": "Pnma", "share_of_atoms": 0.221, "formation_energy_eV_per_atom": -2.304, "structure_is_from": "the Materials Project"}, {"formula": "CrPO4", "space_group": "Imma", "share_of_atoms": 0.176, "formation_energy_eV_per_atom": -2.47, "structure_is_from": "the Materials Project"}, {"formula": "O2", "share_of_atoms": 0.044}], "energy_above_that_mixture_meV_per_atom": 28}, "notes_on_the_results": {"notes": ["DFT reaches this structure both by itself and after a learned potential has taken the relaxation's first steps. No distortion of lower symmetry was looked for, except any that an order of spins or orbitals brings, so the crystal may be unstable against one.", "The crystal's relaxation began in space group R3 with 34 atoms in the primitive cell, and didn't keep that symmetry.", "Through its 6 O, each Cr shares corners with 6 P. Through its 6 O, W shares corners with 6 P. Through its 4 O, each P shares corners with 3 Cr and 1 W.", "No other structure of this formula was found to lie lower.", "Occupations of the d shells' natural orbitals, out of 1 for each spin, with U = 1 eV on Cr and 3 eV on W: Cr1, majority 0.96 × 2, 0.43, 0.37, 0.32 and minority 0.30, 0.28, 0.19, 0.14 × 2; Cr2, majority 0.97, 0.96, 0.45, 0.36, 0.33 and minority 0.30, 0.29, 0.18, 0.13 × 2; Cr3, majority 0.97, 0.96, 0.44, 0.36, 0.34 and minority 0.30, 0.29, 0.17, 0.13 × 2; W, 0.38, 0.37, 0.33 × 3 in both spins.", "The electrons with a U may settle in several states, and this is the lowest that a search found in this cell. The orbitals with a U have less symmetry than the starting structure, and the atoms were free to follow.", "The band gap is direct, at the zone-boundary point k = (0, 0, 0.5). Both edges of the gap belong to the majority spin. Here k is in the reciprocal axes of the conventional cell.", "In our tests on oxides of tetravalent or pentavalent Cr, so narrow a gap in r²SCAN with a U was typically a quarter of HSE06's. So it may be several times too narrow, though the only one that we could set against measurement was too wide."]}, "run_times": {"relaxation_and_ground_state": ["The learned potential PET-OMat, first guess at the structure, which DFT may not use (34 atoms): 16 s on 4 vCPUs (AMD EPYC).", "r²SCAN+U single point, 125 runs: from 12 s (34 atoms, 4×4×4 k-mesh, light settings) to 7.5 min (68 atoms, 32 k-points, spin-polarised, light settings) on 16 vCPUs, summing to 3.1 h.", "r²SCAN+U single point, 2 runs (136 atoms, 48 k-points, spin-polarised): 8.3 to 11 min each on 32 vCPUs (AMD EPYC).", "r²SCAN+U search for the lowest filling of the orbitals, 6 runs (34 atoms, spin-polarised, light settings): from 67 s (8 k-points) to 10 min (9 k-points) on 4 vCPUs (AMD EPYC), summing to 25 min.", "r²SCAN+U relaxation, 16 runs (spin-polarised): from 2.4 min (34 atoms, 5×5×5 k-mesh, 2 steps) to 12 min (68 atoms, 24 k-points, 15 steps) on 16 vCPUs, summing to 94 min.", "r²SCAN+U relaxation, 3 runs (spin-polarised): from 3.3 min (34 atoms, 98 k-points, 4 steps) to 68 min (68 atoms, 24 k-points, 20 steps) on 16 vCPUs (AMD EPYC), summing to 83 min.", "r²SCAN+U single point, 19 runs (spin-polarised): from 46 s (34 atoms, 4×4×4 k-mesh, light settings) to 9.5 min (68 atoms, 32 k-points, light settings) on 16 vCPUs (AMD EPYC), summing to 64 min.", "r²SCAN+U single point with band energies, 3 runs (34 atoms, spin-polarised): from 66 s (3×3×3 k-mesh, bands at 20 k-points) to 5.0 min (192 k-points, bands at 197 k-points) on 16 vCPUs (AMD EPYC), summing to 9.2 min.", "r²SCAN+U+SOC single point with band energies (34 atoms, 3×3×3 k-mesh, bands at 20 k-points): 5.5 min on 16 vCPUs (AMD EPYC).", "Together these used 129 vCPU-hours."]}}